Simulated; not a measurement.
{"formula": "Ho2OsGe2", "space_group": "C2/m", "property": "Bader charges", "method": {"name": "r²SCAN, with Bader's analysis of the density", "program": "our DFT code", "known_error": "In our tests on ten compounds of lanthanides with 4f in the core, our DFT code's charge on the lanthanide was 0.03 to 0.08 e higher than VASP's, and no other element's differed by more."}, "notes": ["Sites are numbered by element in the order of the structure's list, and are given only where an element's atoms differ by 0.05 e or more.", "A Bader charge is not an oxidation state: in a salt it's usually smaller, and in an alloy it also counts how the atoms share the space.", "Our own script averages the atoms' charges, and gives any maximum of the density on a bond between two like atoms of a non-metal or metalloid to those atoms.", "Electrons between the atoms, as in an electride, count as an atom's unless the density has a maximum there.", "The values leave out spin–orbit coupling.", "The remaining notes are on the crystal's structure and ground state.", "Ho is calculated as trivalent, with its 4f electrons held in the core, so their moment and levels are left out. Its PAW file is pslibrary's, regenerated with an added f projector that was set by agreement with VASP.", "The ground state's values with spin–orbit coupling are our DFT code's without it, plus the changes that VASP finds in r²SCAN, since our DFT code can't add it with our PAW files that hold 4f electrons in the core."], "values": {"mean_charges_e": {"Ho": 1.53, "Os": -1.32, "Ge": -0.87}, "charges_of_unlike_sites_e": {"Ge1": -0.39, "Ge2": -1.34}, "mean_basin_volumes_Å3": {"Ho": 16.9, "Os": 23.8, "Ge": 21.8}}, "structure": {"cell": {"a": 10.698, "b": 4.272, "c": 10.04, "beta": 118.11}, "sites": [["Ho", "4i", 0.0032, 0, 0.1744], ["Ho", "4i", 0.1832, 0, 0.6155], ["Os", "4i", 0.2694, 0, 0.1312], ["Ge", "4i", 0.3575, 0, 0.9388], ["Ge", "4i", 0.4874, 0, 0.6244]], "relaxed_in": "r²SCAN", "starting_structure": "a calculated one from the Materials Project"}, "ground_state": {"method": "r²SCAN", "program": "our DFT code", "energy_above_hull_meV_per_atom": 0, "magnetic_order_without_4f_moments": "none"}, "run_times": {"this_property": ["Our DFT code, r²SCAN single point with Bader charges (10 atoms, 480 k-points): 34 s on 16 vCPUs (AMD EPYC)."]}}